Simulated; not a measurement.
{"formula": "Y5Ir2Ag", "space_group": "I4/mcm", "property": "plasma frequency and Fermi velocity", "method": {"name": "r²SCAN", "program": "The DFT code and BoltzTraP2 26.3.1", "known_error": "In our tests on 28 metals, its plasma frequencies missed the measured ones by 13% in the median and were mostly too high, most of all in the magnets Fe and FeSn, at 1.7 and 2.6 times the measured."}, "notes": ["BoltzTraP2 interpolated the bands from 338 irreducible k-points. The sums over the Fermi surface are at 300 K, without spin–orbit coupling. The plasma frequency is Drude's, unscreened. All electrons are taken to have one mean free path λ, which isn't calculated. Correlations that make electrons heavier are left out."], "values": {"plasma_frequency_eV": 2.19, "rms_fermi_velocity_1e5_m_per_s": 2.7, "resistivity_times_mean_free_path_1e-16_ohm_m2": 29.5, "lowest_plasma_frequency_eV": 2.03, "highest_plasma_frequency_eV": 2.27, "resistivity_times_mean_free_path_along_best_axis_1e-16_ohm_m2": 28.0, "resistivity_times_mean_free_path_along_worst_axis_1e-16_ohm_m2": 33.0}, "structure": {"cell": {"a": 7.692, "c": 13.513}, "sites": [["Y", "4c", 0, 0, 0], ["Y", "16l", 0.1601, 0.6601, 0.1353], ["Ir", "8h", 0.3597, 0.8597, 0], ["Ag", "4a", 0, 0, 0.25]], "relaxed_in": "r²SCAN", "starting_structure": "a calculated one from the Alexandria database"}, "ground_state": {"method": "r²SCAN", "program": "dft", "energy_above_hull_meV_per_atom": 4, "magnetic_order": "none"}, "notes_on_the_results": {"notes": ["The plasma frequency is 2.27 eV in the ab plane and 2.03 along c, with a root mean square of 2.19. On their own k-mesh, these sums have 0.63 states per eV and atom at the Fermi level.", "The resistivity times λ is 28.0 × 10⁻¹⁶ Ω m² in the ab plane and 33.0 along c, with a harmonic mean of 29.5."]}, "run_times": {"this_property": ["r²SCAN single point with band energies, 7 runs (16 atoms, 5×5×5 k-mesh): from 14 s (bands at 27 k-points) to 46 s (bands at 320 k-points) on 16 vCPUs (AMD EPYC), summing to 3.2 min.", "BoltzTraP2, band interpolation and Boltzmann transport, 4 runs (16 atoms, 9 bands): from 3 s (27 irreducible k-points) to 4 s (338 irreducible k-points) on 4 vCPUs (Intel Xeon), summing to 13 s.", "Together these used 52 vCPU-minutes."]}}